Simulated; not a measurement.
{"formula": "GaAlN2", "space_group": "P3m1", "property": "point defect", "of": {"defect": "N on Al's site"}, "method": {"name": "HSE06 supercell at one k-point, with the atoms held where r²SCAN left them after a search in PBEsol, and corrected for its size", "program": "VASP 6.6.1, with our DFT code for the band gap and the permittivities, and pydefect 0.10.1 for the correction", "known_error": "This sort of defect wasn't checked systematically, but donors' levels deeper than 0.1 eV were 0.3 eV from measured ones on average, and anion vacancies' 0.5 eV."}, "notes": ["Charges from +2 to −4 were calculated, in a supercell of 64 atoms whose images lie 9.8 Å apart. There, at one mean-value k-point, away from Γ, VASP relaxed 28 defect structures with PBEsol, and then, with r²SCAN, the best at each charge that the defect held. A relaxation stops, often at its first step in the second functional, once it is predicted to gain under 4 meV more in the first or 8 meV in the second, and that gain is counted. One that runs out of steps may have up to 50 meV left. The size correction (after Kumagai and Oba) uses a static permittivity of 8.6 to 9.7 by axis.", "VASP then ran HSE06 on six of the defect's structures and on the perfect cell, with the atoms held. Those are the states that were stable in r²SCAN or might become so, and the hybrid hasn't tested any other charge. The valence-band top is the perfect cell's highest level, moved by r²SCAN's step from its k-point to the true top, and the gap of 4.2 eV is HSE06's by our DFT code.", "Only the nearest neighbours are listed, so longer bonds may be left out.", "The remaining notes are on the crystal's structure and ground state.", "The gap in r²SCAN is typically 20 to 30% too narrow, by our tests."], "caution": "Some of these results are doubtful; see the notes after them.", "values": {"host_band_gap_eV": 4.21, "stable_charges": null, "transition_levels": [{"charges": "+2/+1", "above_valence_band_eV": 0.65, "below_conduction_band_eV": 3.57}, {"charges": "+1/0", "above_valence_band_eV": 1.86, "below_conduction_band_eV": 2.36}, {"charges": "0/-2", "above_valence_band_eV": null, "below_conduction_band_eV": null}, {"charges": "-2/-3", "above_valence_band_eV": null, "below_conduction_band_eV": null}]}, "structure": {"cell": {"a": 3.143, "c": 5.093}, "sites": [["Ga", "1a", 0, 0, 0], ["Al", "1b", "1/3", "2/3", 0.498], ["N", "1a", 0, 0, 0.3851], ["N", "1b", "1/3", "2/3", 0.8698]], "relaxed_in": "r²SCAN", "starting_structure": "a calculated one from the Materials Project"}, "ground_state": {"method": "r²SCAN", "program": "our DFT code", "energy_above_hull_meV_per_atom": 8, "magnetic_order": "none"}, "notes_on_the_results": {"notes": ["The study in r²SCAN has these doubts. A separate search, for the crystal's doping limits, found this defect lower, with a formation energy at the valence-band top of 17.97 eV at a charge of −3. So which charges are stable isn't settled, nor is any level or energy that this undercuts. The hybrid ran only on its structures, so a level beside a charge of −2 and −3 isn't settled here either.", "As the Fermi level rises through the gap, the defect's charge seems to go from +2 to +1, then 0, then −2, then −3. (+2/+1) lies 0.65 eV above the valence-band top and 3.57 eV below the conduction-band bottom. (+1/0) lies 1.86 eV above the valence-band top and 2.36 eV below the conduction-band bottom. (0/−2) isn't settled, and came out 2.83 eV above the valence-band top and 1.38 eV below the conduction-band bottom. It takes more than one electron at once, but there the charge −1 lies 0.01 eV higher, so near that a negative U isn't shown. (−2/−3) isn't settled, and came out 3.94 eV above the valence-band top and 0.28 eV below the conduction-band bottom.", "Counting from the valence-band top, the study from r²SCAN's energies, in the same gap, has (+2/+1) at 0.84 eV; (+1/0) at 1.93 eV; (0/−1) at 2.46 eV; (−1/−2) at 3.16 eV; (−2/−3) at 3.94 eV. Not all of that study's levels are settled.", "At a charge of +2, it has 3 N at 1.40 to 1.46 Å, where Al had 4 N at 1.90 Å (of which 1 N is now 2.38 Å away), and lies 0.4 Å off the site. At a charge of +1, with one unpaired electron and 76% of the atoms' spin on two N, it has 3 N at 1.47 to 1.51 Å, where Al had 4 N at 1.90 Å (of which 1 N is now 2.48 Å away), and lies 0.4 Å off the site. At a charge of 0, it has 3 N at 1.49 to 1.57 Å, where Al had 4 N at 1.90 Å (of which 1 N is now 3.11 Å away), and lies 1.0 Å off the site. At a charge of −2, it has 1 N at 1.28 Å, where Al had 4 N at 1.90 Å (of which 3 N are now 2.84 to 3.72 Å away), and lies 1.9 Å off the site, and 2 N atoms have moved 0.6 to 0.7 Å off their sites. At a charge of −3, with one unpaired electron and 86% of the atoms' spin on two N, it has 1 N at 1.38 Å, where Al had 4 N at 1.90 Å (of which 3 N are now 2.86 to 3.69 Å away), and lies 1.9 Å off the site, and 2 N atoms have moved 0.6 to 0.7 Å off their sites.", "At a charge of −2, HSE06 leaves a force of 1.7 eV/Å, net of any in the perfect cell, on an atom, so that state might gain up to some tenths of an eV by relaxing.", "That near the conduction-band bottom, and at so high a charge, (−2/−3) may not lie in the gap at all, given the error of the correction for the cell's size.", "HSE06 often makes so wide a gap too narrow, by a few tenths of an eV or, in the widest, by over 2 eV, so levels may lie further from one edge or both than is given, and one just inside the true gap may be missed."]}, "run_times": {"this_property": ["Our DFT code, r²SCAN single point (4 atoms, 243 k-points): 3 s on 4 vCPUs (AMD EPYC 9R45).", "Our DFT code, HSE06 single point (4 atoms, 144 k-points): 5 s on 16 vCPUs (AMD EPYC).", "Our DFT code, r²SCAN single point with band energies (4 atoms, 450 k-points, bands at 4 k-points): 4 s on 4 vCPUs (AMD EPYC).", "Our DFT code, r²SCAN DFPT Γ-point phonons, permittivity and Born charges with their ground state (4 atoms, 243 k-points, further k-points of its own for the field's response): 25 s on 4 vCPUs (Intel Xeon Platinum 8259CL).", "pydefect, finite-size charge corrections, 33 runs: 2 to 3 s each on 4 vCPUs, summing to 67 s.", "Its runs, timed or not, include those on the perfect crystal, and the semilocal search for the defect's structures."]}}